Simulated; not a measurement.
{"formula": "MgZnW2N4", "space_group": "P-3m1", "property": "infrared spectrum", "method": {"name": "r²SCAN, from the harmonic vibrations at Γ and the Born charges", "program": "dft", "known_error": "In our tests of r²SCAN on 200 measured infrared and Raman lines of 41 crystals, half of the frequencies were within 1.6% and nine in ten within 7%, soft ones worst, but no intensity was compared with a measurement."}, "notes": ["By symmetry, the optical modes are 3A1g + 3Eg, seen in Raman spectra alone; and 4A2u + 4Eu, seen in infrared spectra alone.", "Only a few kinds of bond are examined in naming a mode's motion, so it may also stretch others.", "The lines are at their harmonic, transverse frequencies. Stability away from Γ wasn't calculated. Intensities are areas, averaged over directions and for a mole of the formula as it's written. A relative one has the largest as 100, and is null where symmetry forbids the line. Brackets give the direction of the field that is absorbed. Only the main shares of the kinetic energy are given.", "The values leave out spin–orbit coupling."], "values": {"infrared_active_lines": 8, "strongest_line_cm-1": 563, "its_intensity_km_per_mol": 1636, "total_intensity_km_per_mol": 4992, "highest_polar_longitudinal_frequency_cm-1": 803, "lines": [{"frequency_cm-1": 76, "symmetry": "Eg", "relative_intensity": null, "raman_active": true, "kinetic_energy": "W 89%"}, {"frequency_cm-1": 82, "symmetry": "Eu (⊥ c)", "relative_intensity": 12, "raman_active": false, "kinetic_energy": "Zn 87%"}, {"frequency_cm-1": 155, "symmetry": "A1g", "relative_intensity": null, "raman_active": true, "kinetic_energy": "W 92%"}, {"frequency_cm-1": 241, "symmetry": "Eu (⊥ c)", "relative_intensity": 9, "raman_active": false, "kinetic_energy": "Mg 88%"}, {"frequency_cm-1": 242, "symmetry": "A2u (∥ c)", "relative_intensity": 15, "raman_active": false, "kinetic_energy": "Zn 85%"}, {"frequency_cm-1": 409, "symmetry": "A2u (∥ c)", "relative_intensity": 29, "raman_active": false, "kinetic_energy": "Mg 90%", "motion": "stretches Mg–N"}, {"frequency_cm-1": 492, "symmetry": "Eg", "relative_intensity": null, "raman_active": true, "kinetic_energy": "N 94%", "motion": "stretches W–N"}, {"frequency_cm-1": 499, "symmetry": "Eu (⊥ c)", "relative_intensity": 61, "raman_active": false, "kinetic_energy": "N 94%", "motion": "stretches W–N"}, {"frequency_cm-1": 558, "symmetry": "Eg", "relative_intensity": null, "raman_active": true, "kinetic_energy": "N 95%", "motion": "stretches W–N"}, {"frequency_cm-1": 563, "symmetry": "Eu (⊥ c)", "relative_intensity": 100, "raman_active": false, "kinetic_energy": "N 89%", "motion": "stretches W–N and Mg–N"}, {"frequency_cm-1": 661, "symmetry": "A2u (∥ c)", "relative_intensity": 68, "raman_active": false, "kinetic_energy": "N 88%", "motion": "stretches W–N"}, {"frequency_cm-1": 739, "symmetry": "A1g", "relative_intensity": null, "raman_active": true, "kinetic_energy": "N 95%", "motion": "stretches W–N"}, {"frequency_cm-1": 773, "symmetry": "A2u (∥ c)", "relative_intensity": 12, "raman_active": false, "kinetic_energy": "N 93%", "motion": "stretches W–N and Mg–N"}, {"frequency_cm-1": 787, "symmetry": "A1g", "relative_intensity": null, "raman_active": true, "kinetic_energy": "N 97%", "motion": "stretches W–N and Mg–N"}]}, "structure": {"cell": {"a": 2.907, "c": 10.664}, "sites": [["Mg", "1a", 0, 0, 0], ["Zn", "1b", 0, 0, 0.5], ["W", "2d", "1/3", "2/3", 0.2475], ["N", "2d", "1/3", "2/3", 0.6306], ["N", "2d", "1/3", "2/3", 0.874]], "relaxed_in": "r²SCAN", "starting_structure": "a calculated one from the Open Quantum Materials Database"}, "ground_state": {"method": "r²SCAN", "program": "dft", "energy_above_hull_meV_per_atom": 17, "magnetic_order": "none"}, "notes_on_the_results": {"notes": ["The Born charges, as means over directions and each element's atoms, are 2.65 for Mg, 2.69 for Zn, 1.50 for W and −2.09 for N. A line's dipole needn't follow from the mean Born charges, since their principal values run from 2.06 to 3.84 for Mg and from 0.85 to 1.83 for W.", "The remaining notes are on the crystal's structure and ground state.", "At its size, the gap in r²SCAN is typically 20 to 40% too narrow, by our tests, and can be under half the real one."]}, "run_times": {"this_property": ["r²SCAN DFPT Γ-point phonons, permittivity and Born charges with their ground state (8 atoms, 225 k-points, further k-points of its own for the field's response): 14 s on 16 vCPUs (AMD EPYC)."]}}